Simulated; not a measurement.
{"formula": "TaWS4", "space_group": "Amm2", "property": "orbital make-up of the electronic states", "method": {"name": "r²SCAN+rVV10, with Löwdin's projections of the states", "program": "our DFT code", "known_error": "In our tests on 61 crystals, our DFT code and VASP agreed within 0.05 eV on a centre and 1 point on a share nine times in ten, but another choice of orbitals often changes a share by 10 to 60% of itself, and typically moves a centre by 0.1 eV, or by 0.3 for an early metal's d and 0.7 for a metal's p."}, "notes": ["Our DFT code projects the states on free atoms' orbitals, made orthogonal by Löwdin's method, and our own script averages over energy, so counts and shares are approximate.", "A shell's centre is the mean energy of the middle 80% of its filled states, over all its element's atoms, and its marks are the means around their 10% and 90% points. Its count includes its share of the bonds, so a formally empty shell has one too.", "Energies are from the Fermi level, and states are counted down to −17 eV. A shell may have gaps between its marks, so its centre is a mean and needn't be a level. Weight in a distant band can pull a mark far out, and the centre too.", "Densities of states are of both spins, and are converged to about 5%, except beside narrow peaks and in dips. Those at the Fermi level are averaged over about 0.1 eV, so beside a steep edge they take in its tail.", "The rest of the states lies in shells that aren't named, such as most elements' outer s, or in no orbital, as between the atoms. Most metals' empty p shells aren't projected on, so their neighbours' counts and shares take in part of that weight.", "These states are calculated without spin–orbit coupling, which would split Ta 5d and W 5d."], "caution": "The crystal's structure or ground state is in some doubt; see the notes after the results.", "values": {"filled_shells": {"Ta 5d": {"electrons_per_atom": 3.9, "centre_eV": null, "lower_mark_eV": null, "upper_mark_eV": -0.4}, "W 5d": {"electrons_per_atom": 4.9, "centre_eV": -3.21, "lower_mark_eV": null, "upper_mark_eV": -0.4}, "S 3p": {"electrons_per_atom": 4.4, "centre_eV": -3.36, "lower_mark_eV": -5.7, "upper_mark_eV": -1.3}}, "states_at_the_fermi_level_per_eV_per_atom": 0.33, "mean_states_per_eV_per_atom_in_ranges_from_the_fermi_level": {"−1.5 to 0 eV": 0.49, "−0.3 to 0 eV": 0.44, "0 to 0.3 eV": 0.31, "0 to 1.5 eV": 0.11}, "shares_at_the_fermi_level_percent": {"Ta 5d": 39, "W 5d": 34, "S 3p": 22, "the rest": 5}, "states_at_the_fermi_level_per_eV_per_atom_of_its_element": {"Ta 5d": 0.78, "W 5d": 0.69, "S 3p": 0.11}}, "structure": {"cell": {"a": 3.26, "b": 12.371, "c": 5.635}, "sites": [["Ta", "2a", 0, 0, 0], ["W", "2b", 0.5, 0, 0.4917], ["S", "4d", 0, 0.1237, 0.6574], ["S", "4e", 0.5, 0.1263, 0.1651]], "relaxed_in": "r²SCAN+rVV10", "starting_structure": "a calculated one from the Open Quantum Materials Database"}, "ground_state": {"method": "r²SCAN+rVV10", "program": "our DFT code", "energy_above_hull_meV_per_atom": 16, "magnetic_order": "none"}, "repeats": [{"of": "the analysis of the shells", "report": ["Where the record gives no value, any figure that this repeat has for it isn't a value either.", "Our own script projected VASP's r²SCAN+rVV10 states of our DFT code's structure on free atoms' orbitals, made orthogonal by Löwdin's method, so counts and shares are approximate.", "Filled states per atom, of the shells that this analysis covers, with their centre, and in brackets their mean energies around the 10% and the 90% mark: Ta 5d, 3.9 electrons at −3.38 eV (−10.07 to −0.38); W 5d, 4.9 electrons at −3.21 eV (−8.77 to −0.41); S 3p, 4.4 electrons at −3.36 eV (−5.71 to −1.30).", "Energies are from the Fermi level, and states are counted down to −17 eV. A shell may have gaps between its marks, and a little weight in a distant band can pull either one far out."]}, {"of": "the analysis of the Fermi level", "report": ["Where the record gives no value, any figure that this repeat has for it isn't a value either.", "Our own script projected VASP's r²SCAN+rVV10 states of our DFT code's structure on free atoms' orbitals, made orthogonal by Löwdin's method, so counts and shares are approximate.", "States at the Fermi level, per eV and per atom of each element: Ta 5d 0.787, W 5d 0.697 and S 3p 0.110. So the states there are 39% Ta 5d, 34% W 5d, 22% S 3p and 5% in other orbitals.", "All the states, of both spins, per eV and atom: 0.337 at the Fermi level. Below it they average 0.445 over 0.3 eV and 0.490 over 1.5 eV, and above it 0.306 and 0.111.", "Within 1.5 eV of the Fermi level, and averaged over about 0.1 eV, that density is highest (0.87) at −0.55 eV, and stays above half of that from −0.83 to −0.18 eV. It is lowest (0.000) at the upper end of that range."]}], "notes_on_the_results": {"notes": ["Part of Ta 5d lies far down, among the s bands, which pull its lower mark down to −10.0 eV, and can pull its centre too, which comes out at −3.36 eV, so neither is given as a value.", "Part of W 5d lies far down, among the s bands, which pull its lower mark down to −8.7 eV, so that isn't given as a value.", "Within 1.5 eV of the Fermi level the density of states, per eV and atom and averaged over about 0.1 eV, is highest (0.88) at −0.55 eV. It stays above half of that from −0.83 to −0.18 eV. Within 1.5 eV of the Fermi level it is lowest (0.000) at the upper end of that range.", "The remaining notes are on the crystal's structure and ground state.", "The crystal's relaxation moved far from the starting structure."]}, "run_times": {"this_property": ["Our DFT code, r²SCAN+rVV10 single point with density of states (6 atoms, 539 k-points, 3,380-point k-mesh for the density of states): 32 s on 16 vCPUs (Intel Xeon)."]}}